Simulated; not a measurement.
{"formula": "K3BAs2", "space_group": "C2/c", "property": "point defect", "of": {"defect": "K vacancy", "site": ["K", "4e", 0, 0.1475, 0.25]}, "method": {"name": "r²SCAN+rVV10 supercell at one k-point, searched from several starting structures in PBEsol, corrected for its size, and set against HSE06's band edges", "program": "VASP 6.6.1, with our DFT code for the band edges and the permittivity, and pydefect 0.10.1 for the correction", "known_error": "This sort of defect wasn't checked systematically, but donors' levels deeper than 0.1 eV were 0.4 eV from measured ones on average, and anion vacancies' 0.6 eV, and localised holes were up to 0.8 eV too deep; formation energies were 0.5 eV off for Schottky and Frenkel pairs, nearly all in halides, and a like calculation of neutral oxygen vacancies was 0.8 eV off."}, "notes": ["The remaining notes are on the crystal's structure and ground state.", "The gap in r²SCAN+rVV10 is typically 20 to 30% too narrow, by our tests."], "caution": "Some of these results are doubtful; see the notes after them.", "structure": {"cell": {"a": 9.483, "b": 8.987, "c": 9.194, "beta": 111.88}, "sites": [["K", "4e", 0, 0.1475, 0.25], ["K", "8f", 0.2025, 0.4467, 0.982], ["B", "4e", 0, 0.7838, 0.25], ["As", "8f", 0.1324, 0.2214, 0.6424]], "relaxed_in": "r²SCAN+rVV10", "starting_structure": "a calculated one from the Materials Project"}, "values": {"host_band_gap_eV": 2.1, "stable_charges": [0, -1], "further_charges_may_be_stable": true, "transition_levels": [{"charges": "0/-1", "above_valence_band_eV": 0.07, "below_conduction_band_eV": 2.03}], "formation_energy_with_fermi_level_at_valence_band_top_eV": {"0": 1.91, "-1": 1.98}, "formation_energy_with_fermi_level_in_mid_gap_eV": 0.93, "growth_for_these_energies": {"favours_the_defect": "most", "chemical_potentials_from_elements_at_0_K_eV": {"K": -0.44}, "in_equilibrium_with": ["solid B₆As from the Materials Project", "solid K₅As₄ from the Materials Project"]}, "opposite_growth": {"chemical_potentials_from_elements_at_0_K_eV": {"K": -0.28}, "in_equilibrium_with": ["solid B₆As from the Materials Project", "solid K₃As from the Materials Project"], "adds_to_formation_energy_eV": 0.16}, "unpaired_electrons": {"0": 1, "-1": 0}}, "ground_state": {"method": "r²SCAN+rVV10", "program": "our DFT code", "energy_above_hull_meV_per_atom": 0, "magnetic_order": "none"}, "notes_on_the_results": {"notes": ["Charges from +1 to −1 were calculated, in a supercell of 48 atoms whose images lie 10.5 Å apart. There, at one mean-value k-point, away from Γ, VASP relaxed nine defect structures with PBEsol, and then, with r²SCAN+rVV10, the best at each charge that the defect held. A relaxation stops, often at its first step in the second functional, once it is predicted to gain under 4 meV more in the first or 8 meV in the second, and that gain is counted. One that runs out of steps may have up to 50 meV left. The size correction (after Kumagai and Oba) uses a static permittivity of 6.6 to 11.4 by axis. Of two sites it is on the one that is lowest at a charge of −1, by 0.03 eV in PBEsol. Its other charges were started only there, and on another site its levels may differ.", "Aligned by the mean electrostatic potential, HSE06's valence-band top lies 0.16 eV below r²SCAN+rVV10's, and its conduction-band bottom 0.14 eV above r²SCAN+rVV10's, whose gap is 1.81 eV with the supercell's settings. Unless it is said below, a deep level stays put while those edges move, so its depth changes by that edge's shift.", "At the level (0/−1) the hole is localised on and around one As (one with 1 B and 8 K neighbours), though it is at the point of spreading. Its energy is taken from the orbital that it empties, in the distorted cell with that orbital filled, since r²SCAN would spread it out, and moves with the valence-band top from r²SCAN to HSE06. It isn't known whether the defect can turn positive, since no starting structure put a second hole into the first one's distortion.", "At a charge of −1, its nearest B (at first 3.27 Å away) moves about 0.15 Å outwards, its 6 nearest As (at first 3.41 to 3.80 Å away) move about 0.1 Å outwards, and its 2 nearest K (at first 3.48 Å away) move about 0.4 Å inwards. At a charge of 0 the defect has the localised hole. 44% of its orbital is on one As, with 22% on another As nearby. The first As's bond to B, of 1.86 Å, lengthens by 0.08 Å, and its 8 bonds to K, of 3.24 to 3.93 Å, lengthen by between 0.20 and 0.27 Å.", "These further numbers aren't settled. The distortion that traps the hole costs 0.97 eV, so that its light would peak at 1.06 eV.", "With the Fermi level less than 0.13 eV below the conduction-band bottom its energy is below zero, so it would form until it had pushed the Fermi level back."]}, "run_times": {"this_property": ["Our DFT code, r²SCAN single point, 2 runs (12 atoms): 8 s (32 k-points) and 21 s (128 k-points) on 4 vCPUs (AMD EPYC).", "Our DFT code, r²SCAN single point with band energies (12 atoms, 32 k-points, bands at 72 k-points): 10 s on 16 vCPUs (AMD EPYC).", "Our DFT code, r²SCAN single point with band energies, 2 runs (12 atoms, 32 k-points): 11 s (bands at 15 k-points) and 15 s (bands at 21 k-points) on 4 vCPUs (AMD EPYC).", "Our DFT code, HSE06 single point with band energies (12 atoms, 45 k-points, bands at 4 k-points): 2.8 min on 16 vCPUs (AMD EPYC).", "Our DFT code, r²SCAN single point with band energies (12 atoms, 75 k-points, bands at 4 k-points): 11 s on 4 vCPUs (AMD EPYC).", "Our DFT code, r²SCAN DFPT Γ-point phonons, permittivity and Born charges with their ground state (12 atoms, 45 k-points, further k-points of its own for the field's response): 36 s on 16 vCPUs (AMD EPYC).", "pydefect, finite-size charge corrections, 15 runs: 2 to 3 s each on 4 vCPUs (AMD EPYC), summing to 33 s.", "Its runs, timed or not, include those on the perfect crystal, and any on an element, but not those behind its hull of competing phases."]}}